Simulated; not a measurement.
{"formula": "Mg12IrIn6", "space_group": "R-3", "property": "Bader charges", "method": {"name": "r²SCAN, with Bader's analysis of the density", "program": "our DFT code", "known_error": "In our tests on over 100 crystals, our DFT code's and VASP's mean charges of an element differed by 0.01 e in the median, and by about 0.3 e at most, in perchlorates, where our DFT code's match a calculation with all the electrons."}, "notes": ["Sites are numbered by element in the order of the structure's list, and are given only where an element's atoms differ by 0.05 e or more.", "A Bader charge is not an oxidation state: in a salt it's usually smaller, and in an alloy it also counts how the atoms share the space.", "Our own script averages the atoms' charges, and gives any maximum of the density on a bond between two like atoms of a non-metal or metalloid to those atoms.", "Electrons between the atoms, as in an electride, count as an atom's unless the density has a maximum there.", "The values leave out spin–orbit coupling."], "values": {"mean_charges_e": {"Mg": 1.29, "Ir": -3.32, "In": -2.03}, "charges_of_unlike_sites_e": {"Mg1": 1.32, "Mg2": 1.27}, "mean_basin_volumes_Å3": {"Mg": 9.8, "Ir": 41.1, "In": 42.7}}, "structure": {"cell": {"a": 10.562, "c": 12.866}, "sites": [["Mg", "18f", 0.038, 0.179, 0.8234], ["Mg", "18f", 0.0604, 0.8528, 0.4091], ["Ir", "3a", 0, 0, 0], ["In", "18f", 0.0281, 0.432, 0.7095]], "relaxed_in": "r²SCAN", "starting_structure": "a calculated one from the Alexandria database"}, "ground_state": {"method": "r²SCAN", "program": "our DFT code", "energy_above_hull_meV_per_atom": 71, "magnetic_order": "none"}, "run_times": {"this_property": ["Our DFT code, r²SCAN single point with Bader charges (19 atoms, 250 k-points): 33 s on 16 vCPUs (Intel Xeon)."]}}